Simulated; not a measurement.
{"molecule": "Ni(CO)2(thf)", "what": "How dicarbonyl(tetrahydrofuran)nickel ionises, takes up an electron and breaks into ions, in the gas", "formula": "C6H8NiO3", "ligands": {"CO": "carbonyl", "thf": "tetrahydrofuran"}, "about": "Each species is calculated as one molecule in vacuum, in its lowest form found. Molecules are chosen to fill series, and some have never been made.", "series": ["The ions of Ni(CO)2L (L neutral), in the gas", "Ions by the loss of CO from Ni(CO)2L (L neutral), in the gas", "Ions by the loss of L from Ni(CO)2L (L neutral), in the gas"], "method": {"program": "PySCF 2.15.1, with density fitting. Our own code converges most of its orbitals, by direct minimisation, moves the atoms, and does some of its sums in a faster order.", "structures": "Relaxed in ωB97X-D3(BJ) and def2-TZVP (def2-SVP on C and H past 12 atoms), with core potentials beyond Kr, and with diffuse s and p functions for an anion. Differences of its forces gave the harmonic vibrations. Hirshfeld's charges and spins rest on spherical, spin-restricted Hartree–Fock atoms in their ground configurations, with fractional fillings.", "search": "A neutral's shapes, conformers and spins were searched with the learned potential OrbMol-v2, and then with DFT. Each ion was relaxed in its likely spins, first in def2-SVP, from the neutral's structure, from forms that the potential proposed and, with up to 8 atoms, from stretched and bent ones. It's the lowest form that any start reached, even if its bonds changed. Other isomers weren't searched for, and may lie lower.", "energies": "Differences of single points on those structures, with all electrons and scalar relativity (X2C), in x2c-TZVPPall with diffuse s, p and d functions (on H, x2c-TZVPall with a diffuse s). Each electronic state is the lowest found in ωB97X-D3(BJ), and the other methods start from it. Open shells are unrestricted, and so is a singlet where that was found to lower it. The main method is ωB97M-V, whose VV10 term is added after convergence, and B2GP-PLYP is a double hybrid. Each species has the spin that is lowest in ωB97M-V, unless all three other functionals put another lower. PBE0, and r²SCAN more so, tend to spread a hole or an extra electron too widely, which makes such ions too stable. An anion counts only if it holds its electron, in ωB97M-V and at its own structure, since the energy of one that doesn't depends on the basis.", "shared_terms": "Every method's value includes the same spin–orbit shift, from two-component X2C with Boettger's screening, in a split-valence basis, with 30% exact and 70% non-collinear Slater exchange, whose spin part is scaled where a transition metal's spin would otherwise change. In tests that scaling itself lowered a state by up to 0.14 eV (2% of an ionisation energy), and which states had it isn't recorded. The shift can also miss much of a degenerate level's lowering, which matters most in small radicals of heavy metals. Adiabatic values and thresholds are for 0 K, with the same unscaled zero-point energies. Vertical ones have none. An affinity is positive where the anion lies below the neutral.", "neutrals_whose_search_was_refined_in_PBE0-D3(BJ)_in_dft": ["Ni(CO)2(thf)", "CO", "Ni(CO)2", "THF"]}, "checks_against_measurements": ["On 24 measured vertical ionisation energies of transition metals' compounds (d⁰ and d¹⁰ halides and oxides, metallocenes and two carbonyls), ωB97M-V is off by a mean of 0.22 eV (2.3%), which passes the limit of 5% that was set beforehand, as do its trends. It had no case like this one, so this counts as unchecked.", "On 23 measured adiabatic ionisation energies of transition metals' compounds (small oxides, carbonyls, Cp compounds and three monofluorides), ωB97M-V is off by a mean of 0.22 eV (2.9%), which passes the limit of 5% that was set beforehand, as do its trends. It had no case like this one, so this counts as unchecked.", "On 36 measured adiabatic electron affinities of transition metals' compounds (mostly oxides and carbonyls, with only two halides), ωB97M-V is off by a mean of 0.20 eV (9.8%), which passes the limit of 12% that was set beforehand, as do its trends. It had no case like this one, so this counts as unchecked.", "On 14 measured vertical detachment energies (two thirds of them of metal halides' closed-shell anions), ωB97M-V is off by a mean of 0.13 eV (2.7%), but that is too few to judge. It gave no value for 1 more. Its mean signed error is -2.0%, and its largest is 0.22 eV. Its differences between related molecules are 17% off, and 5 of the 5 that are clearly not zero have the right sign. The other methods' mean errors are PBE0-D3(BJ) 11.1% on 14, r²SCAN-D4 15.0% on 14, B2GP-PLYP-D3(BJ) 5.4% on 14, CCSD(T) 1.2% on 14.", "On 16 measured thresholds of dissociative ionisation (of halomethanes, three hydrides and three carbonyls), ωB97M-V is off by a mean of 0.25 eV (2.1%), which passes the limit of 3% that was set beforehand, as do its trends. It had no case like this one, so this counts as unchecked.", "Vertical affinities and the other thresholds have no check of their own."], "check_of_the_search": "120 of these molecules, of up to 25 atoms, were drawn at random and calculated again from other starts, with twice the search. Of 63 main-group ones, 59 kept their ionisation energies and adiabatic affinity within 0.05 eV (about 0.5% of an ionisation energy), and in 1 a value changed by over 0.2 eV or only one search found the ion. Of 57 with a transition metal, 54 kept their ionisation energies and adiabatic affinity within 0.05 eV (about 0.5% of an ionisation energy), and in none a value changed by over 0.2 eV or only one search found the ion.", "check_in_a_second_code": "Psi4 1.11 repeated ωB97M-V's single points for 56 small molecules drawn at random, from its own first guess and with no search for the electronic state. Of 99 adiabatic ionisation energies and affinities, 88 agree within 0.02 eV (about 0.2% of an ionisation energy, or 1% of an affinity), and 9 differ by over 0.1 eV. In 8 of those Psi4's total energies are the higher, as they would be if it stopped in a higher state. The median difference is 0.3 meV. ", "doubts": ["Some of these results are doubtful; see the notes after them."], "ionisation": {"vertical_ionisation_energy": {"eV": {"ωB97M-V": 6.83, "PBE0-D3(BJ)": 6.94, "r²SCAN-D4": 7.48, "B2GP-PLYP-D3(BJ)": 8.61}, "agreement": "They agree on its sign, and span 1.78 eV (26% of ωB97M-V's).", "of_which_eV": {"spin–orbit": -0.01}}, "adiabatic_ionisation_energy": {"eV": {"ωB97M-V": 6.14, "PBE0-D3(BJ)": 6.34, "r²SCAN-D4": 7.02, "B2GP-PLYP-D3(BJ)": 8.06}, "agreement": "They agree on its sign, and span 1.92 eV (31% of ωB97M-V's).", "of_which_eV": {"zero-point": -0.01, "spin–orbit": 0.0}}, "the_ion's_relaxation_from_the_neutral's_structure_in_ωB97M-V_eV": -0.69, "the_orbital_that_is_emptied_in_ωB97M-V": {"percent_on": {"Ni 3d": 78, "C 2p": 8, "C 2s": 5, "O 2p": 4}, "rms_radius_Å": 1.2, "without_that_electron_it_is_a": "doublet"}}, "attachment": {"adiabatic_electron_affinity": {"the_ion_is": "loosely held pieces", "eV": {"ωB97M-V": 0.05, "PBE0-D3(BJ)": 0.25, "r²SCAN-D4": 0.17, "B2GP-PLYP-D3(BJ)": -2.15}, "agreement": "They disagree on its sign, and span 2.40 eV.", "of_which_eV": {"zero-point": 0.06, "spin–orbit": 0.0}}, "anion's_vertical_detachment_energy": {"the_ion_is": "loosely held pieces", "eV": {"ωB97M-V": 0.9, "PBE0-D3(BJ)": 1.08, "r²SCAN-D4": 1.2, "B2GP-PLYP-D3(BJ)": -0.9}, "agreement": "They disagree on its sign, and span 2.10 eV (233% of ωB97M-V's).", "of_which_eV": {"spin–orbit": 0.0}}, "the_extra_electron's_orbital_in_the_relaxed_anion_in_ωB97M-V": {"percent_on": {"C 2p": 65, "O 2p": 22, "beyond the free atoms' filled and partly filled shells": 13}, "rms_radius_Å": 2.4, "without_that_electron_it_is_a": "singlet"}, "notes": ["At the neutral's structure, Ni(CO)2(thf)⁻ isn't bound in these calculations, so no vertical affinity is given.", "Ni(CO)2(thf)⁻ has 1 stretched or broken Ni–O bond (4.59 Å). Without the long bond, its pieces are C2NiO2 (Hirshfeld charge -0.91) and C4H8O (Hirshfeld charge -0.09).", "A spectrum is unlikely to show the adiabatic value, since that form is so unlike the neutral, and a barrier may lie between them.", "In the search's def2-SVP, the lowest form with the neutral's bonds is a doublet 0.1 eV higher, which may not be a minimum.", "With its dipole of 6.3 D in ωB97M-V, the neutral probably does hold an electron at its own structure, in a diffuse orbital, by up to a few tenths of an eV."]}, "breaking": {"a_threshold_is": "The least energy that an electron has to bring, for two parts at rest in their lowest forms. An ion can appear later than that, since no barrier or rate of breaking is calculated, and attachment happens only at the molecule's resonances, which aren't calculated either. A negative threshold means that the step gives out energy. To break a bond into neutrals or an ion pair, an electron usually has to excite the molecule first, which can take several eV more than the energy given. Only the breaks that are listed were calculated, and another, such as one within a ligand or the loss of H2 or HX, may need less.", "breaks": [{"parts": [{"species": "Ni(CO)(thf)", "name": "carbonyl(tetrahydrofuran)nickel", "spins": {"Ni(CO)(thf)": "singlet", "Ni(CO)(thf)⁺": "doublet"}, "in_ωB97M-V_eV": {"adiabatic ionisation energy": 5.87}, "notes": ["No form of Ni(CO)(thf)⁻ was found that holds its electron and lies less than 1 eV above Ni(CO)(thf), in ωB97X-D3(BJ) and without zero-point energy."]}, {"species": "CO", "name": "carbon monoxide", "spins": {"CO": "singlet", "CO⁺": "doublet"}, "in_ωB97M-V_eV": {"adiabatic ionisation energy": 14.21}, "notes": ["No form of CO⁻ was found that holds its electron and lies less than 1 eV above CO, in ωB97X-D3(BJ) and without zero-point energy."]}], "thresholds": [{"bond dissociation energy at 0 K": "Ni(CO)2(thf) → Ni(CO)(thf) + CO", "eV": {"ωB97M-V": 1.14, "PBE0-D3(BJ)": 1.38, "r²SCAN-D4": 1.71, "B2GP-PLYP-D3(BJ)": 1.55}, "agreement": "They agree on its sign, and span 0.57 eV (50% of ωB97M-V's).", "of_which_eV": {"zero-point": -0.05, "spin–orbit": 0.0}}, {"dissociative ionisation": "e⁻ + Ni(CO)2(thf) → Ni(CO)(thf)⁺ + CO + 2 e⁻", "eV": {"ωB97M-V": 7.01, "PBE0-D3(BJ)": 7.39, "r²SCAN-D4": 8.38, "B2GP-PLYP-D3(BJ)": 9.15}, "agreement": "They agree on its sign, and span 2.14 eV (31% of ωB97M-V's).", "of_which_eV": {"zero-point": -0.06, "spin–orbit": -0.02}, "dissociation_energy_of_Ni(CO)2(thf)⁺_into_these_in_ωB97M-V_eV": 0.87}, {"dissociative ionisation": "e⁻ + Ni(CO)2(thf) → Ni(CO)(thf) + CO⁺ + 2 e⁻", "eV": {"ωB97M-V": 15.35, "PBE0-D3(BJ)": 15.35, "r²SCAN-D4": 15.54, "B2GP-PLYP-D3(BJ)": 15.58}, "agreement": "They agree on its sign, and span 0.23 eV (1% of ωB97M-V's).", "of_which_eV": {"zero-point": -0.05, "spin–orbit": 0.0}, "dissociation_energy_of_Ni(CO)2(thf)⁺_into_these_in_ωB97M-V_eV": 9.22}]}, {"parts": [{"species": "Ni(CO)2", "name": "dicarbonylnickel", "spins": {"Ni(CO)2": "singlet", "Ni(CO)2⁺": "doublet", "Ni(CO)2⁻": "doublet"}, "in_ωB97M-V_eV": {"adiabatic ionisation energy": 7.22, "adiabatic electron affinity": 0.46}}, {"species": "THF", "name": "tetrahydrofuran", "spins": {"THF": "singlet", "THF⁺": "doublet"}, "in_ωB97M-V_eV": {"adiabatic ionisation energy": 9.22}, "notes": ["No form of THF⁻ was found that holds its electron and lies less than 1 eV above THF, in ωB97X-D3(BJ) and without zero-point energy."]}], "thresholds": [{"bond dissociation energy at 0 K": "Ni(CO)2(thf) → Ni(CO)2 + THF", "eV": {"ωB97M-V": 0.72, "PBE0-D3(BJ)": 0.73, "r²SCAN-D4": 0.96, "B2GP-PLYP-D3(BJ)": 1.13}, "agreement": "They agree on its sign, and span 0.41 eV (57% of ωB97M-V's).", "of_which_eV": {"zero-point": -0.05, "spin–orbit": 0.0}}, {"dissociative ionisation": "e⁻ + Ni(CO)2(thf) → Ni(CO)2⁺ + THF + 2 e⁻", "eV": {"ωB97M-V": 7.94, "PBE0-D3(BJ)": 8.24, "r²SCAN-D4": 9.26, "B2GP-PLYP-D3(BJ)": 10.12}, "agreement": "They agree on its sign, and span 2.18 eV (27% of ωB97M-V's).", "of_which_eV": {"zero-point": -0.05, "spin–orbit": -0.01}, "dissociation_energy_of_Ni(CO)2(thf)⁺_into_these_in_ωB97M-V_eV": 1.8}, {"dissociative ionisation": "e⁻ + Ni(CO)2(thf) → Ni(CO)2 + THF⁺ + 2 e⁻", "eV": {"ωB97M-V": 9.94, "PBE0-D3(BJ)": 9.79, "r²SCAN-D4": 9.87, "B2GP-PLYP-D3(BJ)": 10.45}, "agreement": "They agree on its sign, and span 0.66 eV (7% of ωB97M-V's).", "of_which_eV": {"zero-point": -0.14, "spin–orbit": 0.0}, "dissociation_energy_of_Ni(CO)2(thf)⁺_into_these_in_ωB97M-V_eV": 3.81}, {"dissociative attachment": "e⁻ + Ni(CO)2(thf) → Ni(CO)2⁻ + THF", "eV": {"ωB97M-V": 0.26, "PBE0-D3(BJ)": 0.06, "r²SCAN-D4": 0.18, "B2GP-PLYP-D3(BJ)": 2.42}, "agreement": "They agree on its sign, and span 2.36 eV (908% of ωB97M-V's).", "of_which_eV": {"zero-point": -0.08, "spin–orbit": 0.0}, "dissociation_energy_of_Ni(CO)2(thf)⁻_into_these_in_ωB97M-V_eV": 0.31}, {"ion pair": "e⁻ + Ni(CO)2(thf) → Ni(CO)2⁻ + THF⁺ + e⁻", "eV": {"ωB97M-V": 9.48, "PBE0-D3(BJ)": 9.12, "r²SCAN-D4": 9.09, "B2GP-PLYP-D3(BJ)": 11.75}, "agreement": "They agree on its sign, and span 2.66 eV (28% of ωB97M-V's).", "of_which_eV": {"zero-point": -0.17, "spin–orbit": 0.0}}]}], "notes": ["In ωB97M-V the lowest dissociative ionisation here is e⁻ + Ni(CO)2(thf) → Ni(CO)(thf)⁺ + CO + 2 e⁻, at 7.01 eV. It's the lowest in the other methods too."]}, "structures": [{"species": "Ni(CO)2(thf)", "spin": "singlet", "in_ωB97X-D3(BJ)": {"parts": [{"part": "Ni", "count": 1, "Hirshfeld_charge_e": -0.05}, {"part": "CO", "count": 2, "distances_Å": {"Ni–C": 1.765}, "Hirshfeld_charge_e": -0.09}, {"part": "thf", "count": 1, "distances_Å": {"Ni–O": 2.026}, "Hirshfeld_charge_e": 0.23}], "angles_degrees": {"C–Ni–C": [121], "C–Ni–O": [120]}, "zero_point_energy_eV": 3.678, "atoms_Å": "Ni 0.000 0.000 0.000; C 1.722 -0.106 -0.370; O 2.861 -0.078 -0.505; C -0.585 1.056 1.287; O -0.827 1.778 2.145; C -2.266 -2.378 -2.810; C -3.281 -2.264 -1.669; C -2.753 -1.067 -0.888; O -1.321 -1.105 -1.067; C -0.957 -2.035 -2.108; H -2.486 -1.637 -3.595; H -2.242 -3.374 -3.276; H -4.314 -2.115 -2.016; H -3.259 -3.171 -1.042; H -3.127 -0.111 -1.292; H -2.962 -1.102 0.190; H -0.212 -1.549 -2.754; H -0.495 -2.919 -1.636"}}, {"species": "Ni(CO)2(thf)⁺", "spin": "doublet", "⟨S²⟩_in_ωB97M-V": 0.76, "starts_relaxed": {"by the learned potential": 22, "by DFT": 3}, "in_ωB97X-D3(BJ)": {"parts": [{"part": "Ni", "count": 1, "Hirshfeld_charge_e": 0.23, "Hirshfeld_spin": 0.91}, {"part": "CO", "count": 2, "distances_Å": {"Ni–C": 1.922}, "Hirshfeld_charge_e": 0.2, "Hirshfeld_spin": 0.02}, {"part": "thf", "count": 1, "distances_Å": {"Ni–O": 1.928}, "Hirshfeld_charge_e": 0.38, "Hirshfeld_spin": 0.05}], "angles_degrees": {"C–Ni–C": [102], "C–Ni–O": [127, 131]}, "zero_point_energy_eV": 3.671, "atoms_Å": "Ni 0.000 0.000 0.000; C 0.346 -0.315 1.864; O 0.550 -0.499 2.953; C 1.234 1.423 -0.395; O 1.953 2.254 -0.624; C -2.051 -2.102 -3.046; C -3.235 -1.518 -2.268; C -2.595 -0.378 -1.494; O -1.229 -0.843 -1.224; C -0.921 -2.030 -2.032; H -1.819 -1.484 -3.927; H -2.226 -3.131 -3.388; H -4.045 -1.163 -2.921; H -3.656 -2.266 -1.578; H -2.519 0.546 -2.087; H -3.070 -0.162 -0.527; H 0.076 -1.886 -2.471; H -0.907 -2.897 -1.353"}}, {"species": "Ni(CO)2(thf)⁻", "spin": "doublet", "⟨S²⟩_in_ωB97M-V": 0.83, "starts_relaxed": {"by the learned potential": 18, "by DFT": 2}, "in_ωB97X-D3(BJ)": {"parts": [{"part": "Ni", "count": 1, "Hirshfeld_charge_e": -0.25, "Hirshfeld_spin": 0.03}, {"part": "CO", "count": 2, "distances_Å": {"Ni–C": 1.764}, "Hirshfeld_charge_e": -0.33, "Hirshfeld_spin": 0.46}, {"part": "thf", "count": 1, "distances_Å": {"Ni–O": 4.588}, "Hirshfeld_charge_e": -0.09, "Hirshfeld_spin": 0.04}], "angles_degrees": {"C–Ni–C": [179], "C–Ni–O": [81, 99]}, "zero_point_energy_eV": 3.618, "atoms_Å": "Ni 0.000 0.000 0.000; C 0.795 -1.406 -0.709; O 1.335 -2.338 -1.178; C -0.782 1.424 0.687; O -1.286 2.379 1.154; C 2.351 0.172 2.526; C 1.810 1.478 3.150; C 2.459 2.569 2.290; O 3.690 2.008 1.844; C 3.363 0.666 1.476; H 1.548 -0.411 2.046; H 2.836 -0.463 3.284; H 2.133 1.578 4.200; H 0.713 1.534 3.119; H 2.686 3.499 2.835; H 1.815 2.807 1.422; H 4.299 0.087 1.445; H 2.897 0.654 0.473"}}], "notes_on_the_results": {"doubts": ["ωB97M-V lies 0.38 eV outside the other functionals' range for e⁻ + Ni(CO)2(thf) → Ni(CO)(thf)⁺ + CO + 2 e⁻, so the main value is unsure. In smaller compounds of transition metals where it did so, CCSD(T) usually lay towards the others.", "The double hybrid lies 2.27 eV outside the other functionals' range for e⁻ + Ni(CO)2(thf) → Ni(CO)2⁻ + THF⁺ + e⁻ (and over 0.6 eV for the adiabatic ionisation energy, the vertical ionisation energy, the anion's vertical detachment energy, the adiabatic electron affinity and 3 more thresholds). Either side may be wrong, as where one determinant describes a species badly.", "In the reference determinant of B2GP-PLYP-D3(BJ), Ni(CO)2(thf)⁻ is a mixture of spins (⟨S²⟩ is 1.36, against 0.75 for a pure doublet), which makes B2GP-PLYP-D3(BJ) less sure.", "In the reference determinant of B2GP-PLYP-D3(BJ), Ni(CO)2⁻ is a mixture of spins (⟨S²⟩ is 1.35, against 0.75 for a pure doublet), which makes B2GP-PLYP-D3(BJ) less sure."]}, "run_times": ["ωB97X-D3(BJ) relaxations of a neutral species, with its vibrations, and its single points in four functionals and with spin–orbit coupling, and its ions at that structure, its Hartree–Fock orbitals and its dipole in small fields, in PySCF, 2 runs (16 to 18 atoms): 879 to 1,773 s each on 8 vCPUs (AMD EPYC, Intel Xeon).", "search over the ions' shapes, conformers and spins, with the learned potential OrbMol-v2, 4 runs (5 to 18 atoms): 16 to 77 s each on 4 vCPUs (AMD EPYC).", "ωB97X-D3(BJ) relaxations of a cation, with its vibrations, and its single points in four functionals and with spin–orbit coupling, in PySCF, 2 runs (16 to 18 atoms): 974 to 2,260 s each on 8 vCPUs (AMD EPYC).", "ωB97X-D3(BJ) relaxations of an anion, with its vibrations, and its single points in four functionals and with spin–orbit coupling, in PySCF (18 atoms): 2,767 s on 8 vCPUs (AMD EPYC).", "search over shapes, conformers and spins, with the learned potential OrbMol-v2 (16 atoms): 31 s on 4 vCPUs (AMD EPYC).", "ωB97X-D3(BJ) relaxations of an anion, in PySCF (16 atoms): 438 s on 8 vCPUs (AMD EPYC).", "ωB97X-D3(BJ) relaxations of a neutral species, with its vibrations, and its single points in four functionals and with spin–orbit coupling, and its ions at that structure, its Hartree–Fock orbitals and its dipole in small fields, in PySCF, 3 runs (2 to 13 atoms): 21 to 325 s each on 4 vCPUs (AMD EPYC).", "ωB97X-D3(BJ) relaxations of a cation, with its vibrations, and its single points in four functionals and with spin–orbit coupling, in PySCF, 3 runs (2 to 13 atoms): 26 to 322 s each on 4 vCPUs (AMD EPYC).", "ωB97X-D3(BJ) relaxations of an anion, in PySCF, 2 runs (2 to 13 atoms): 14 to 40 s each on 4 vCPUs (AMD EPYC, Intel Xeon).", "ωB97X-D3(BJ) relaxations of an anion, with its vibrations, and its single points in four functionals and with spin–orbit coupling, in PySCF (5 atoms): 874 s on 4 vCPUs (AMD EPYC)."]}